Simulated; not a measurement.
{"formula": "LaRh", "space_group": "Cmcm", "property": "relaxed structure and ground state", "method": {"name": "BLYP", "program": "dft", "in_general": "The crystal is relaxed with density functional theory in a plane-wave PAW code, using BLYP, a GGA functional, with spin. DFT starts from a learned potential's guess (PET-MAD or PET-OMat) where that lies near the starting structure, and from the starting structure too where the guess goes far. A few collinear magnetic orders are tried wherever a moment survives, and the relaxation keeps the starting symmetry unless such an order lowers it. All this is at 0 K, for perfectly ordered crystals, without zero-point energy, spin–orbit coupling, a Hubbard U or long-range dispersion forces."}, "structure": {"cell": {"a": 4.07, "b": 11.67, "c": 4.295}, "sites": [["La", "4c", 0, 0.1383, 0.25], ["Rh", "4c", 0, 0.4087, 0.25]], "relaxed_in": "BLYP", "starting_structure": "a calculated one from the Materials Project", "before_relaxation": {"space_group": "Cmcm", "cell": {"a": 3.965, "b": 11.485, "c": 4.148}, "sites": [["La", "4c", 0, 0.1386, 0.25], ["Rh", "4c", 0, 0.4116, 0.25]]}}, "values": {"volume_Å3_per_atom": 25.5, "density_g_per_cm3": 7.87, "formation_energy_eV_per_atom": -0.895, "band_gap_eV": 0.0, "magnetic_order": "none"}, "notes_on_the_results": {"notes": ["Relaxed LaRh: space group Cmcm, 4 atoms in the primitive cell, 25.50 Å³ per atom, 7.87 g/cm³", "Neighbours: La has 7 Rh (4 at 3.01, 1 at 3.16 and 2 at 3.36 Å) and 6 La (2 at 3.88 and 4 at 3.94 Å). Rh has 7 La (4 at 3.01, 1 at 3.16 and 2 at 3.36 Å) and 2 Rh at 3.02 Å.", "Formation energy: −0.895 eV per atom, from double hcp La (space group P6_3/mmc) and fcc Rh (space group Fm-3m).", "Magnetism: no moments. No lower state came from starting with parallel spins.", "Band gap (BLYP): none, so it is a metal. The density of states at the Fermi level, averaged over about 0.1 eV, is 0.32 per eV per atom."]}, "run_times": {"this_calculation": ["BLYP single point, 4 runs (4 atoms): from 4 s (120 k-points, spin-polarised) to 6 s (324 k-points, spin-polarised, light settings) on 4 vCPUs (AMD EPYC), summing to 19 s.", "BLYP relaxation, 2 runs (4 atoms): 13 s (400 k-points, 7 steps) and 14 s (420 k-points, 4 steps) on 4 vCPUs (AMD EPYC).", "BLYP relaxation (4 atoms, 2,112 k-points, 6 steps): 10 s on 16 vCPUs (AMD EPYC).", "BLYP single point with band energies (4 atoms, 480 k-points, bands at 358 k-points): 9 s on 4 vCPUs (AMD EPYC).", "Together these used 6.3 vCPU-minutes."]}}